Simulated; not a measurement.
{"formula": "ZrVCu", "space_group": "Amm2", "property": "relaxed structure and formation energy", "method": {"name": "r²SCAN", "program": "dft", "known_error": "On magnetic metals in our tests, it missed measured formation enthalpies by 0.08 eV per atom and volumes by 2% on average. Its competing phases and elements may have used any of our builds. Put on one zero, their energies agreed within 0.13 meV per atom in nine of ten, but about one magnetic run in fifty ended in another state."}, "notes": ["A learned potential took the relaxation's first steps, and DFT finished it. No distortion of lower symmetry was looked for, except any that an order of spins or orbitals brings, so the crystal may be unstable against one.", "The hull is built from a list of measured and predicted phases of these elements, in the same method. Most of those were relaxed by a learned potential and then loosely by DFT, which in a few left the potential's cell as it was.", "In our tests the cohesive energies of 22 transition metals missed by 0.4 eV per atom on average, and a compound carries its elements' errors in proportion.", "The states at the Fermi level are averaged over about 0.1 eV.", "A label such as Zr1 counts that element's sites, in the structure's order.", "The formation energy is relative to ω-Zr (lower in r²SCAN than its usual form), bcc V and fcc Cu.", "Our list of phases has no other structure of this formula, so none was compared.", "The relaxed crystal is itself among the listed phases, one from the Materials Project.", "r²SCAN can give a metal moments that are too large, or that the real one lacks, and can choose the wrong order.", "r²SCAN's large moments on V made several metals' volumes over 5% too large in our tests."], "caution": "Some of these results are doubtful; see the notes after them.", "values": {"formation_energy_eV_per_atom": -0.057, "energy_above_hull_meV_per_atom": 53, "cohesive_energy_eV_per_atom": 4.81, "band_gap_eV": 0.0, "states_at_fermi_level_per_eV_per_atom": 0.93, "unenhanced_sommerfeld_coefficient_mJ_per_K2_per_mol_of_atoms": 2.2, "density_g_per_cm3": 7.09, "volume_Å3_per_atom": 16.06, "magnetic_order": "ferrimagnetic", "kind_of_order_is_decided_in_this_method": false, "net_moment_μB_per_formula_unit": 0.33, "dimensions_of_bonding": 3, "is_polar": true, "nearest_neighbours_Å": {"V–V": 2.48, "Cu–Cu": 2.51, "V–Cu": 2.52, "Zr–Cu": 2.92, "Zr–V": 2.95}, "neighbours": {"Zr1": "5 Cu (2 at 2.92, 2 at 2.97 and 1 at 3.13 Å), 7 V at 3.01 to 3.11 Å and 4 Zr (2 at 3.13, 1 at 3.18 and 1 at 3.23 Å)", "Zr2": "5 V (1 at 2.95, 2 at 2.99 and 2 at 3.02 Å), 7 Cu at 2.96 to 3.09 Å and 4 Zr (1 at 3.10, 2 at 3.13 and 1 at 3.18 Å)", "V1 and V3": "4 V at 2.48 to 2.70 Å, 2 Cu at 2.61 to 2.64 Å and 6 Zr at 2.95 to 3.11 Å [icosahedron]", "V2": "6 Cu (2 at 2.52, 2 at 2.58 and 2 at 2.62 Å) and 6 Zr (4 at 2.99 and 2 at 3.04 Å) [icosahedron]", "Cu1": "4 V (1 at 2.52, 2 at 2.61 and 1 at 2.64 Å), 2 Cu at 2.56 Å and 6 Zr at 2.97 to 3.13 Å [icosahedron]", "Cu2": "4 Cu (1 at 2.51, 2 at 2.56 and 1 at 2.60 Å), 2 V at 2.58 and 2.62 Å and 6 Zr (2 at 2.92, 2 at 2.96 and 2 at 3.09 Å) [icosahedron]"}, "lowest_mixture_of_other_formulas": [{"formula": "Zr7Cu10", "space_group": "Cmce", "share_of_atoms": 0.436, "formation_energy_eV_per_atom": -0.183, "structure_is_from": "the Materials Project"}, {"formula": "V", "share_of_atoms": 0.333}, {"formula": "Zr2Cu", "space_group": "I4/mmm", "share_of_atoms": 0.231, "formation_energy_eV_per_atom": -0.128, "structure_is_from": "the Materials Project"}], "energy_above_that_mixture_meV_per_atom": 53}, "structure": {"cell": {"a": 8.35, "b": 5.104, "c": 9.044}, "sites": [["Zr", "4c", 0.1935, 0, 0], ["Zr", "4c", 0.3147, 0, 0.3336], ["V", "2a", 0, 0, 0.4828], ["V", "2b", 0.5, 0, 0.8186], ["V", "4d", 0, 0.2432, 0.2443], ["Cu", "4c", 0.2533, 0, 0.6584], ["Cu", "4e", 0.5, 0.2456, 0.0724]], "relaxed_in": "r²SCAN", "before_relaxation": {"source": "a calculated one from the Alexandria database", "space_group": "Amm2", "cell": {"a": 8.425, "b": 5.062, "c": 9.046}, "sites": [["Zr", "4c", 0.1896, 0, 0], ["Zr", "4c", 0.3155, 0, 0.3364], ["V", "2a", 0, 0, 0.4843], ["V", "2b", 0.5, 0, 0.8235], ["V", "4d", 0, 0.2384, 0.2462], ["Cu", "4c", 0.2529, 0, 0.6627], ["Cu", "4e", 0.5, 0.2459, 0.0751]]}}, "notes_on_the_results": {"notes": ["The magnetic order is undecided, since the lowest states are too close to rank with confidence."]}, "run_times": {"relaxation_and_ground_state": ["The learned potential PET-OMat, first guess at the structure, which DFT may not use (12 atoms): 10 s on 4 vCPUs (AMD EPYC).", "r²SCAN single point (12 atoms, 48 k-points, spin-polarised): 4.8 min on 4 vCPUs (Intel Xeon).", "r²SCAN relaxation, 3 runs (spin-polarised): from 60 s (12 atoms, 240 k-points, 7 steps) to 5.2 min (24 atoms, 90 k-points, 6 steps) on 16 vCPUs, summing to 7.5 min.", "r²SCAN single point (12 atoms, 256 k-points, light settings): 28 s on 4 vCPUs (Intel Xeon).", "r²SCAN single point, 19 runs (spin-polarised): from 16 s (12 atoms, 256 k-points, light settings) to 2.5 min (24 atoms, 128 k-points, light settings) on 16 vCPUs, summing to 18 min.", "r²SCAN single point with band energies (12 atoms, 480 k-points, bands at 222 k-points, spin-polarised): 81 s on 16 vCPUs (AMD EPYC).", "Together these used 7.5 vCPU-hours."]}}